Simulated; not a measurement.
{"formula": "ErZn12", "space_group": "I4/mmm", "property": "surface energy and work function", "of": {"face": "(1 0 1)", "terminations": ["half a plane of Zn, with Zn at 0.31 Å and 4 Zn at 0.96 Å beneath it as cut", "half a plane of Zn, with ErZn4 at 1.25 Å beneath it as cut"]}, "method": {"name": "r²SCAN on a slab", "program": "our DFT code", "known_error": "In our r²SCAN tests, work functions were 0.2 eV too low on average and up to 0.7 (37 faces of 16 crystals), and five elements' mean surface energies within 21% of measurement; compounds' are untested."}, "notes": ["The surface stress is rough: in our test on one face of a metal, it went from 0.8 to 1.9 N/m with the mesh and the thickness.", "The cut leaves half of one plane on each side, and a face that ends in a whole plane can have very different values.", "The cut breaks 45.3 Zn–Zn (2.54 to 3.13 Å) and 15.9 Er–Zn (3.09 to 3.34 Å) bonds per nm², for the two new faces together.", "The slab's two sides differ, so its energy and stress are their means, and any pair of numbers is in the order of the terminations.", "The slab is bare and stoichiometric. A learned potential (PET-OMat) chose its cut and starting positions, from which r²SCAN relaxed it, with its middle held. A reconstruction may have been missed, and no other thickness was tried.", "The remaining notes are on the crystal's structure and ground state.", "Er is calculated as trivalent, with its 4f electrons held in the core, so their moment and levels are left out. Its PAW file is pslibrary's, regenerated with an added f projector that was set by agreement with VASP."], "structure": {"cell": {"a": 8.725, "c": 5.112}, "sites": [["Er", "2a", 0, 0, 0], ["Zn", "8f", 0.25, 0.25, 0.25], ["Zn", "8i", 0.354, 0, 0], ["Zn", "8j", 0.2831, 0.5, 0]], "relaxed_in": "r²SCAN", "starting_structure": "a measured one from the Crystallography Open Database", "slab": {"atoms": 78, "thickness_A": 13.2, "surface_cell": {"a": 6.68, "b": 13.36, "gamma": 98.4}}}, "values": {"mean_surface_energy_J_per_m2": 1.11, "work_function_eV": [4.37, 4.1], "mean_tensile_surface_stress_averaged_over_directions_N_per_m": 0.9, "outer_atoms_move_out_from_slab_middle_A": [{"Zn": -0.36}, {"Zn": -0.44}]}, "ground_state": {"method": "r²SCAN", "program": "our DFT code", "energy_above_hull_meV_per_atom": 0, "magnetic_order_without_4f_moments": "none"}, "notes_on_the_results": {"notes": ["Relaxing forms new Zn–Zn bonds of 2.72 Å in place of severed ones.", "Another cut of this face gives 1.08 J/m², as the mean of its two sides."]}, "run_times": {"this_property": ["The learned potential PET-OMat, first guess at the structure, which DFT may not use (13 atoms): 9 s on 4 vCPUs (Intel Xeon).", "The learned potential PET-OMat, screening and relaxations of candidate slabs, 3 runs (at most 112 atoms): from 86 s (1 face) to 8.3 min (12 faces) on 16 vCPUs (AMD EPYC), summing to 11 min.", "Our DFT code, r²SCAN relaxation in a fixed cell, 2 runs (cell with vacuum, 5 steps): 6 s (39 atoms, 36 k-points) and 10 s (78 atoms, 20 k-points) on one H100 GPU.", "Our DFT code, r²SCAN relaxation in a fixed cell, 6 runs (cell with vacuum): from 58 s (26 atoms, 64 k-points, 4 steps) to 6.6 min (78 atoms, 18 k-points, 5 steps) on 16 vCPUs, summing to 15 min.", "Our DFT code, r²SCAN single point, 2 runs: 82 s (13 atoms, 1,215 k-points) and 5.3 min (39 atoms, 81 k-points, cell with vacuum) on 4 vCPUs (Intel Xeon 6975P-C).", "Our DFT code, r²SCAN single point, 12 runs: from 16 s (13 atoms, 11×11×11 k-mesh) to 5.8 min (78 atoms, 45 k-points, cell with vacuum) on 16 vCPUs, summing to 27 min.", "Our DFT code, r²SCAN single point (26 atoms, 630 k-points): 6 s on one H100 GPU.", "Together these used 15 vCPU-hours and 23 s of an H100.", "These runs were for 8 cuts of its faces together."]}}